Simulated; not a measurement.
{"formula": "Sr2MgZn3", "space_group": "Fmmm", "property": "plasma frequency and Fermi velocity", "method": {"name": "r²SCAN", "program": "The DFT code and BoltzTraP2 26.3.1", "known_error": "In our tests on 28 metals, its plasma frequencies missed the measured ones by 13% in the median and were mostly too high, most of all in the magnets Fe and FeSn, at 1.7 and 2.6 times the measured."}, "notes": ["BoltzTraP2 interpolated the bands from 5449 irreducible k-points. The sums over the Fermi surface are at 300 K, without spin–orbit coupling. The plasma frequency is Drude's, unscreened. All electrons are taken to have one mean free path λ, which isn't calculated. Correlations that make electrons heavier are left out."], "structure": {"cell": {"a": 8.655, "b": 9.333, "c": 16.123}, "sites": [["Sr", "8f", 0.25, 0.25, 0.25], ["Sr", "8g", 0.2481, 0, 0], ["Mg", "8i", 0, 0, 0.3333], ["Zn", "8i", 0, 0, 0.1604], ["Zn", "16m", 0, 0.2404, 0.0803]], "relaxed_in": "r²SCAN", "starting_structure": "a calculated one from the Alexandria database"}, "values": {"plasma_frequency_eV": 4.59, "rms_fermi_velocity_1e5_m_per_s": 5.3, "resistivity_times_mean_free_path_1e-16_ohm_m2": 13.8, "lowest_plasma_frequency_eV": 4.19, "highest_plasma_frequency_eV": 4.87, "resistivity_times_mean_free_path_along_best_axis_1e-16_ohm_m2": 12.7, "resistivity_times_mean_free_path_along_worst_axis_1e-16_ohm_m2": 16.3}, "ground_state": {"method": "r²SCAN", "program": "dft", "energy_above_hull_meV_per_atom": 58, "magnetic_order": "none"}, "notes_on_the_results": {"notes": ["The plasma frequency is 4.87 eV along c, 4.69 along b and 4.19 along a, with a root mean square of 4.59. On their own k-mesh, these sums have 0.78 states per eV and atom at the Fermi level.", "The resistivity times λ is 12.7 × 10⁻¹⁶ Ω m² along c, 13.0 along b and 16.3 along a, with a harmonic mean of 13.8."]}, "run_times": {"this_property": ["r²SCAN single point with band energies, 13 runs (12 atoms, 147 k-points): from 14 s (bands at 129 k-points) to 80 s (bands at 1,816 k-points) on 16 vCPUs, summing to 9.3 min.", "BoltzTraP2, band interpolation and Boltzmann transport, 5 runs (12 atoms, 10 bands): from 4 s (50 irreducible k-points) to 29 s (2,032 irreducible k-points) on 4 vCPUs (AMD EPYC), summing to 54 s.", "BoltzTraP2, band interpolation and Boltzmann transport (12 atoms, 10 bands, 5,449 irreducible k-points): 91 s on 32 vCPUs (Intel Xeon).", "Together these used 3.3 vCPU-hours."]}}